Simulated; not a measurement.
{"fragment": "SiCl2SiCl3", "formula": "Si2Cl5", "face": "tetragonal MoSi₂(110)", "about": "Part of a network of reactions for the thermal atomic layer deposition of MoSi2 on itself. The slab was cut from the crystal at rev-vdW-DF2's lattice (a = 3.215, c = 7.867 Å), and is 6.8 Å thick, with its lowest 50% of atoms held and Mo and Si outermost. In rev-vdW-DF2 its surface energy is 8% above that of the lowest face that was tried, (112), at chemical potentials midway between those of the film's equilibria with its two neighbouring solids. In rev-vdW-DF2's tests of this slab with Cl, CO and an adatom, a finer k-mesh than the energies' moved an energy of adsorption by up to 0.005 eV (0.2%), a wider cell (where the site was the same) by 0.007 eV (0.3%), and more held layers by 0.04 eV (2.1%), where the percentages are of those energies' mean size. The film is taken to be this form of the crystal, though it may grow in another, or be amorphous.", "method": "Plane-wave PAW DFT. rev-vdW-DF2 made the structures and vibrations, from starts that learned potentials proposed, and r²SCAN+rVV10, optB88-vdW and RPBE are single points on those structures. optB88-vdW is close kin to rev-vdW-DF2, so their agreement shows little, and RPBE has no dispersion, so it binds large fragments too weakly. A star marks what is adsorbed. Each fragment is alone in its cell on a clean face, where a film that grows is crowded and rough. Energies are electronic, with no zero-point energy unless they say so. The slab is Mo28Si56, with its lowest 42 atoms held, in a cell of 1.25 nm² by 25 Å, with a dipole correction. Its k-mesh is 2×2 shifted for structures and 3×3 for energies, which are extrapolated from a Gaussian smearing of 0.2 eV. Each energy had a search for lower electronic states. rev-vdW-DF2's also tested for a magnet, and the other methods have spin only where it found one. Free molecules and solids were relaxed in rev-vdW-DF2 too, in cells and meshes of their own, and each method has one cutoff for them and the slab. Atoms count as bonded within 1.22 times the sum of their covalent radii plus 0.1 Å, and hollows of different stacking aren't told apart. Wavenumbers are with the slab held still, so by the reduced mass the stretch of a bond to one of its atoms is too low, by up to about half where that atom is much the lighter.", "search": "The learned potential PET-MAD relaxed 112 starts, which were made by docking it at random sites. It then tried 96 changes to the lowest. Another learned potential relaxed 144 more starts. DFT relaxed 5 of the proposed structures.", "known_errors": ["Against 9 binding energies of H, O and small molecules on Ru, Rh and Ir, derived from measurements, the mean absolute error was 0.33 eV (29% of the mean size) in rev-vdW-DF2, 0.49 (43%) in r²SCAN+rVV10, 0.33 (29%) in optB88-vdW and 0.29 (25%) in RPBE. In rev-vdW-DF2, all of them were too strong. RPBE's error is mostly that of NH₃ and two alkanes, which it binds too weakly or not at all. In rev-vdW-DF2, 7 differences between them of over 0.2 eV (0.61 on average) were 25% off, and 100% had the right sign. So rev-vdW-DF2 missed our pass mark (0.2 eV and 25%, with differences under 50% off and 85% right in sign). Trends between faces are barely tested. No measured case had a halogen, a precursor or a large ligand, or was on Mo or a compound.", "A random 75 early fragments were searched again, about three times as hard and from another seed. In rev-vdW-DF2 that found a state over 0.1 eV lower (3% of a mean formation energy) in 6 of them, by at most 0.8 eV. The larger ones among them had had about 50 to 65 starts on PET-MAD, where later ones have 112."], "first_starts_that_became_something_else_on_PET-MAD": {"SiCl2SiCl2* + Cl*": 10, "SiCl3SiCl* + Cl*": 2, "SiCl3* + SiCl2*": 1}, "formation_energy_eV": {"reaction": "5 HCl(g) + 2 SiH4(g) → SiCl2SiCl3* + 6.5 H2(g)", "rev-vdW-DF2": -6.29, "r²SCAN+rVV10": -6.34, "optB88-vdW": -6.44, "RPBE": -4.07, "range": "2.37 eV, 41% of their mean size (0.15 eV without RPBE)", "signs": "agree"}, "in_rev-vdW-DF2": {"bonded": "Si to 1 Mo; Cl to 1 Mo (×2)", "bonds_to_the_slab_Å": {"Si2–Mo(s)": [2.48], "Cl5–Mo(s)": [2.67], "Cl7–Mo(s)": [2.7]}, "own_bonds_Å": {"Cl1–Si2": 2.14, "Si2–Cl3": 2.12, "Si2–Si4": 2.43, "Si4–Cl5": 2.18, "Si4–Cl6": 2.05, "Si4–Cl7": 2.18}, "bader_charge_e": -0.56, "bader_charges_e": {"Cl1": -0.73, "Si2": 1.36, "Cl3": -0.73, "Si4": 1.65, "Cl5": -0.7, "Cl6": -0.7, "Cl7": -0.7}, "work_function_eV": {"clean": 4.45, "with_it": 5.02}, "d_band_centre_of_the_bonded_atoms_when_clean_eV": -0.11, "largest_move_of_a_slab_atom_Å": 0.11, "wavenumbers_cm-1": "20 38 42 74 81 92 106 108 113 116 156 165 205 206 235 279 395 428 452 467 546", "poses_and_their_eV_above_it_on_the_structures_mesh": [["Si to 1 Mo; Cl to 1 Mo (×2)", 0.0], ["Si to 1 Mo; Cl to 1 Mo (×2)", 0.06], ["Cl to 1 Mo (×2); Si to 1 Mo and 1 Si", 0.14], ["Si to 1 Mo and 1 Si; Cl to 1 Mo (×2)", 0.14]], "structure_Å": "Cl1 0.00 0.00 3.38; Si2 -1.84 -0.25 2.32; Cl3 -3.05 -1.36 3.67; Si4 -2.65 1.89 3.12; Cl5 -1.43 3.62 2.59; Cl6 -2.72 2.10 5.16; Cl7 -4.72 2.34 2.61; Mo(s) -1.80 -0.80 -0.10; Mo(s) -0.98 3.61 -0.04; Mo(s) -5.18 2.17 -0.04"}, "run_times": ["a search for a fragment's poses with the learned potential PET-MAD (91 atoms): 493 s on 16 vCPUs (AMD EPYC).", "relaxations with a learned potential, and not DFT (91 atoms): 18 s on one shared H100.", "rev-vdW-DF2 relaxation of a slab, 6 runs (84 to 91 atoms): 23 to 490 s each on 16 vCPUs (AMD EPYC, Intel Xeon).", "rev-vdW-DF2 single point on a slab, with a search for lower electronic states, 3 runs (84 to 91 atoms): 23 to 313 s each on 16 vCPUs (AMD EPYC).", "r²SCAN+rVV10 single point on a slab, with a search for lower electronic states, 2 runs (84 to 91 atoms): 89 to 114 s each on 16 vCPUs (AMD EPYC).", "optB88-vdW single point on a slab, with a search for lower electronic states, 2 runs (84 to 91 atoms): 34 s each on 16 vCPUs (AMD EPYC).", "RPBE single point on a slab, with a search for lower electronic states, 2 runs (84 to 91 atoms): 37 to 43 s each on 16 vCPUs (AMD EPYC).", "rev-vdW-DF2 force constants of an adsorbate by finite differences in the DFT code, 2 runs (91 atoms): 273 to 299 s each on 16 vCPUs (AMD EPYC)."]}